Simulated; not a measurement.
{"material": "amorphous SiO₂/largely crystalline HfO₂ with an oxide layer of 75% Sm and 25% Ta", "family": "dipole layers between amorphous silica and largely crystalline hafnia", "design": {"dopant": "Sm", "codopant": "Ta", "share": 25}, "added_cations_1e14_per_cm2": {"Sm": 5.44, "Ta": 1.81}, "method": "Learned potentials made this structure. NEP89 quenched the two films, and PET-MAD relaxed them, and then, with every mass set to 25 u, melted the middle of the stack at 5000 K, held it at 3200 K for 4.5 ps, cooled it to 1400 K in 9 ps and then to 100 K, and relaxed it. r²SCAN in our DFT code at 500 eV (PAW, Γ point, dipole correction) then relaxed it for up to 12 steps, towards 0.12 eV/Å. Atoms tagged 0 stayed where the potentials put them, and those tagged 2 moved as one body. The undoped stacks' and crystalline oxides' values were calculated beforehand in our DFT code, with the same PAW files. A threshold shift is the vacuum step of a blank, which is the same stack with a layer of HfO₂, less this stack's. The learned potential is poor for open 4f shells, so it melted Y in place of Sm, and only the DFT relaxation tells the two apart. There Sm is trivalent, with its 4f electrons held in the core, so their levels are left out of the gap.", "check_against_measurements": "This method missed its check: for six elements, differences between mean shifts were 0.32 V off, where 0.25 was allowed and predicting no change gives 0.44. That supports a large change's direction, and not its size. The other quantities are unchecked. No measured shift was compared for Sm.", "limits": "There is no silicon channel, gate metal or fixed charge, and the layer was put at the interface by hand. The potentials have no explicit long-range electrostatics. PET-MAD's energies favour large dipoles more than r²SCAN's do, so it probably exaggerates differences between layers. The slab's free faces can set its gap. The melt's height is fixed by an assumed volume for each oxide, which the added thickness mostly repeats.", "note": "This is one small glass. Its step scatters from glass to glass by 0.6 to 1.2 V, depending on the layer, so only the mean of many is a prediction. A state's shares are as our DFT code divides it among the atoms, and another division would give other shares.", "caution": "Some of these results are doubtful; see the notes after them.", "zero_of_the_shifts": "The blank only adds HfO₂ to HfO₂, which should shift nothing, yet its vacuum step lies 0.26 ± 0.05 V from that of the stack with no layer, for an unknown cause. So the zero of these shifts is unsure by about that much, and those from the blank were mostly more negative than the measured ones.", "threshold_shift_of_all_cells_V": {"mean": -0.351, "standard_error": 0.07, "cells": 128, "mean_from_the_stack_with_no_layer": -0.087}, "r2SCAN": {"vacuum_step_hafnia_less_silica_eV": 0.048, "slab_gap_eV": 2.062, "highest_filled_state_shares": {"O": 0.94, "Si": 0.01, "Hf": 0.01, "Sm": 0.04, "Ta": 0.0}, "lowest_empty_state_shares": {"O": 0.45, "Si": 0.55, "Hf": 0.0, "Sm": 0.0, "Ta": 0.0}, "threshold_shift_V": -1.67, "largest_force_left_eV_per_angstrom": 0.051, "dopants": {"Sm": {"effective_coordination_number": 5.58, "oxygen_bond_angstrom": 2.343, "share_of_its_oxygens_on_Si": 0.27, "share_of_its_oxygens_on_Hf": 0.58}, "Ta": {"effective_coordination_number": 4.75, "oxygen_bond_angstrom": 1.929, "share_of_its_oxygens_on_Si": 0.18, "share_of_its_oxygens_on_Hf": 0.64}}, "Si_O_Si_bridges": 44, "oxygens_on_one_Si": 7, "O_O_bonds": 0}, "structure_from_the_learned_potentials": {"cell_angstrom": [10.5, 10.5, 29.0], "elements": "O Si O Si O O O Si Si Si Si O O O O O O O Si O O O O O O O O Si Si O O O Si Si Si Si O O O O O Si O Si Si O O Si O O O Si Si Si O O Si O O O O O O O O O O Si Si O O Si O O O O Hf O Hf O Hf O O O O O O O Hf O O O O Hf O Hf Hf Hf Hf Hf O O O O O O O O Hf Hf O O O O O O O O Hf Hf O O Hf O Hf O O Hf O Hf O Hf O O Hf O Hf O Hf Hf O Hf O O O O Sm O O O Sm O Sm O Sm O Sm O O O Sm Ta Ta O O O", "tags": "1110001101110111100011001101110100101100111100011110000000010000010000011221121111111212211212212211222212111121112221121222222221121121221211221111111111111111111111", "positions_angstrom": [[8.516, 5.484, 12.182], [4.754, 3.356, 12.329], [6.151, 3.07, 9.027], [8.991, 2.382, 6.153], [5.299, 9.043, 7.053], [9.316, 6.219, 5.067], [5.458, 1.947, 11.808], [7.126, 1.692, 11.853], [4.609, 7.704, 7.635], [2.152, 4.563, 11.114], [5.842, 4.472, 9.795], [2.524, 8.478, 10.748], [9.418, 9.768, 7.415], [0.481, 9.466, 12.181], [7.004, 5.542, 9.517], [10.223, 9.794, 16.321], [4.446, 5.082, 9.229], [3.86, 3.095, 7.941], [1.38, 1.75, 6.512], [6.755, 5.609, 5.06], [2.786, 6.036, 11.006], [4.367, 7.705, 9.205], [10.026, 8.776, 5.066], [5.055, 3.831, 5.801], [6.317, 8.824, 13.672], [7.779, 1.679, 10.288], [8.08, 2.36, 7.507], [3.713, 7.351, 10.692], [9.862, 5.617, 11.349], [10.466, 7.102, 11.733], [10.437, 7.407, 7.265], [7.707, 2.742, 12.886], [5.292, 5.45, 5.733], [2.692, 6.386, 6.084], [2.522, 0.659, 9.039], [8.342, 5.941, 8.693], [4.966, 7.36, 11.628], [9.581, 5.603, 9.696], [0.071, 2.704, 6.426], [8.96, 0.892, 5.449], [2.014, 4.058, 9.546], [1.116, 9.213, 10.722], [0.622, 4.597, 11.651], [10.326, 8.168, 12.955], [9.948, 10.167, 5.917], [8.339, 5.241, 7.252], [8.464, 3.611, 5.234], [7.199, 1.826, 8.79], [7.452, 0.147, 12.243], [0.453, 7.68, 14.344], [5.645, 4.448, 11.412], [4.161, 2.634, 6.419], [5.199, 0.071, 7.567], [8.218, 5.172, 5.633], [0.951, 0.298, 5.914], [2.693, 2.35, 5.747], [10.4, 7.28, 5.634], [2.547, 5.174, 7.177], [3.906, 0.121, 8.546], [0.039, 8.803, 9.549], [8.208, 7.57, 8.534], [5.4, 6.366, 7.1], [3.919, 6.022, 5.05], [6.625, 0.3, 8.275], [1.715, 1.569, 8.076], [1.687, 0.257, 10.278], [4.995, 1.237, 6.441], [9.597, 8.398, 8.265], [3.162, 4.442, 8.505], [3.12, 7.67, 6.978], [1.366, 6.71, 5.233], [7.618, 9.747, 13.57], [0.005, 8.041, 18.291], [1.84, 9.686, 23.946], [1.841, 6.188, 23.95], [8.044, 7.527, 18.201], [6.572, 2.803, 18.178], [1.838, 2.685, 23.946], [4.177, 7.845, 19.835], [2.488, 4.601, 18.413], [9.344, 0.898, 19.795], [2.163, 8.694, 16.389], [5.417, 2.737, 20.222], [5.446, 6.17, 20.331], [5.377, 7.7, 18.199], [4.245, 4.438, 21.936], [8.139, 6.102, 20.222], [9.494, 4.444, 21.935], [2.99, 7.936, 23.522], [1.945, 2.944, 16.532], [0.137, 9.747, 20.262], [9.498, 7.936, 21.937], [2.973, 6.212, 20.2], [2.987, 0.936, 23.519], [6.765, 0.938, 22.133], [4.174, 1.067, 19.768], [0.404, 9.686, 22.416], [5.655, 6.188, 22.421], [3.967, 4.446, 19.836], [1.498, 6.407, 18.749], [9.491, 0.942, 21.934], [1.52, 4.438, 22.132], [9.531, 9.69, 23.884], [9.529, 2.69, 23.886], [0.854, 6.292, 16.792], [9.532, 6.188, 23.892], [10.489, 4.124, 18.122], [6.456, 6.047, 14.447], [1.499, 2.646, 18.496], [9.232, 4.31, 19.746], [6.769, 4.439, 22.13], [7.839, 4.516, 18.217], [2.542, 0.632, 18.582], [8.206, 0.259, 14.718], [4.241, 0.937, 21.936], [7.092, 6.187, 23.949], [4.282, 9.689, 23.894], [5.396, 1.068, 18.197], [6.728, 6.093, 18.758], [8.236, 0.938, 23.518], [0.157, 2.65, 20.263], [4.282, 6.185, 23.889], [8.241, 7.937, 23.52], [1.524, 7.937, 22.13], [2.987, 4.435, 23.52], [7.088, 2.69, 23.947], [6.772, 7.936, 22.132], [5.651, 2.689, 22.42], [7.09, 9.686, 23.947], [9.227, 7.969, 19.842], [7.936, 1.027, 17.573], [5.652, 9.686, 22.421], [8.123, 2.55, 19.738], [5.066, 9.691, 20.192], [0.402, 2.688, 22.417], [0.016, 1.076, 18.06], [8.239, 4.438, 23.52], [1.516, 0.937, 22.13], [0.365, 4.41, 16.029], [0.404, 6.189, 22.42], [8.113, 9.733, 19.741], [1.264, 9.657, 17.882], [4.247, 7.943, 21.939], [4.278, 2.687, 23.888], [5.249, 4.508, 18.257], [2.456, 8.286, 18.947], [3.816, 4.142, 15.862], [8.743, 8.512, 13.273], [3.176, 3.5, 11.815], [0.151, 6.153, 20.203], [9.271, 7.581, 16.25], [1.911, 5.101, 14.834], [5.42, 7.68, 15.378], [3.485, 7.791, 14.139], [7.494, 4.052, 14.623], [9.674, 2.607, 15.642], [6.803, 6.867, 12.511], [3.782, 6.288, 16.253], [6.313, 3.17, 16.25], [2.909, 2.698, 19.98], [6.651, 9.603, 18.09], [2.272, 7.095, 15.28], [9.208, 0.892, 16.205], [4.825, 3.669, 13.888], [9.175, 5.371, 15.494], [7.216, 8.704, 16.197]]}, "structure_after_r2SCAN": {"cell_angstrom": [10.5, 10.5, 29.0], "elements": "O Si O Si O O O Si Si Si Si O O O O O O O Si O O O O O O O O Si Si O O O Si Si Si Si O O O O O Si O Si Si O O Si O O O Si Si Si O O Si O O O O O O O O O O Si Si O O Si O O O O Hf O Hf O Hf O O O O O O O Hf O O O O Hf O Hf Hf Hf Hf Hf O O O O O O O O Hf Hf O O O O O O O O Hf Hf O O Hf O Hf O O Hf O Hf O Hf O O Hf O Hf O Hf Hf O Hf O O O O Sm O O O Sm O Sm O Sm O Sm O O O Sm Ta Ta O O O", "tags": "1110001101110111100011001101110100101100111100011110000000010000010000011221121111111212211212212211222212111121112221121222222221121121221211221111111111111111111111", "positions_angstrom": [[8.56, 5.214, 12.098], [4.806, 3.194, 12.231], [6.172, 3.047, 9.003], [8.991, 2.382, 6.153], [5.299, 9.043, 7.053], [9.316, 6.219, 5.067], [5.487, 1.804, 11.637], [7.141, 1.477, 11.745], [4.609, 7.704, 7.635], [2.173, 4.47, 11.082], [5.858, 4.442, 9.77], [2.505, 8.419, 10.704], [9.418, 9.768, 7.415], [0.47, 9.327, 12.173], [6.999, 5.545, 9.512], [10.25, 9.478, 16.147], [4.459, 5.062, 9.223], [3.86, 3.095, 7.941], [1.38, 1.75, 6.512], [6.755, 5.609, 5.06], [2.741, 5.97, 10.952], [4.348, 7.687, 9.19], [10.026, 8.776, 5.066], [5.055, 3.831, 5.801], [6.275, 8.642, 13.592], [7.842, 1.579, 10.223], [8.08, 2.36, 7.507], [3.681, 7.283, 10.664], [9.88, 5.45, 11.276], [10.419, 6.965, 11.608], [10.437, 7.407, 7.265], [7.77, 2.473, 12.779], [5.292, 5.45, 5.733], [2.692, 6.386, 6.084], [2.525, 0.666, 9.052], [8.342, 5.941, 8.693], [4.941, 7.254, 11.569], [9.597, 5.51, 9.622], [0.071, 2.704, 6.426], [8.96, 0.892, 5.449], [2.009, 4.004, 9.507], [1.116, 9.175, 10.708], [0.645, 4.455, 11.605], [10.308, 7.985, 12.862], [9.948, 10.167, 5.917], [8.339, 5.241, 7.252], [8.464, 3.611, 5.234], [7.213, 1.802, 8.772], [7.404, -0.089, 12.095], [0.439, 7.384, 14.198], [5.691, 4.348, 11.384], [4.161, 2.634, 6.419], [5.199, 0.071, 7.567], [8.218, 5.172, 5.633], [0.951, 0.298, 5.914], [2.693, 2.35, 5.747], [10.4, 7.28, 5.634], [2.547, 5.174, 7.177], [3.906, 0.121, 8.546], [0.039, 8.791, 9.533], [8.208, 7.57, 8.534], [5.4, 6.366, 7.1], [3.919, 6.022, 5.05], [6.625, 0.3, 8.275], [1.715, 1.569, 8.076], [1.683, 0.216, 10.274], [4.995, 1.237, 6.441], [9.597, 8.398, 8.265], [3.162, 4.442, 8.505], [3.12, 7.67, 6.978], [1.366, 6.71, 5.233], [7.58, 9.542, 13.457], [0.047, 7.667, 18.132], [1.896, 9.296, 23.804], [1.897, 5.798, 23.808], [8.051, 7.18, 18.108], [6.593, 2.411, 18.114], [1.894, 2.296, 23.804], [4.202, 7.452, 19.687], [2.544, 4.207, 18.248], [9.425, 0.518, 19.688], [2.183, 8.336, 16.212], [5.457, 2.355, 20.078], [5.484, 5.791, 20.192], [5.385, 7.282, 18.034], [4.301, 4.048, 21.794], [8.184, 5.703, 20.088], [9.551, 4.054, 21.793], [3.047, 7.547, 23.379], [1.946, 2.55, 16.393], [0.223, 9.362, 20.113], [9.554, 7.546, 21.795], [2.999, 5.828, 20.048], [3.044, 0.546, 23.376], [6.822, 0.549, 21.991], [4.17, 0.68, 19.64], [0.461, 9.296, 22.274], [5.712, 5.798, 22.278], [3.996, 4.067, 19.707], [1.548, 6.029, 18.585], [9.548, 0.553, 21.792], [1.576, 4.048, 21.99], [9.587, 9.3, 23.742], [9.585, 2.301, 23.744], [0.894, 5.897, 16.643], [9.589, 5.798, 23.75], [10.523, 3.746, 17.986], [6.479, 5.821, 14.458], [1.526, 2.261, 18.356], [9.279, 3.922, 19.606], [6.826, 4.049, 21.988], [7.868, 4.123, 18.077], [2.557, 0.258, 18.437], [8.186, 0.054, 14.576], [4.297, 0.548, 21.794], [7.148, 5.798, 23.807], [4.338, 9.299, 23.752], [5.366, 0.724, 18.068], [6.773, 5.708, 18.635], [8.293, 0.548, 23.376], [0.212, 2.268, 20.126], [4.338, 5.796, 23.747], [8.297, 7.547, 23.378], [1.581, 7.547, 21.988], [3.044, 4.046, 23.378], [7.145, 2.3, 23.805], [6.828, 7.546, 21.99], [5.708, 2.299, 22.278], [7.147, 9.297, 23.805], [9.29, 7.575, 19.704], [7.942, 0.726, 17.444], [5.709, 9.297, 22.279], [8.177, 2.159, 19.625], [5.09, 9.3, 20.039], [0.458, 2.298, 22.275], [0.032, 0.71, 17.918], [8.295, 4.048, 23.378], [1.572, 0.547, 21.987], [0.409, 4.035, 15.88], [0.46, 5.799, 22.278], [8.205, 9.366, 19.659], [1.301, 9.276, 17.707], [4.303, 7.554, 21.797], [4.335, 2.298, 23.746], [5.27, 4.144, 18.13], [2.507, 7.904, 18.767], [3.926, 3.74, 15.895], [8.724, 8.317, 13.171], [3.237, 3.402, 11.713], [0.204, 5.778, 20.044], [9.26, 7.237, 16.067], [1.888, 4.75, 14.64], [5.337, 7.468, 15.366], [3.444, 7.369, 13.947], [7.494, 3.714, 14.583], [9.684, 2.274, 15.52], [6.8, 6.621, 12.445], [3.713, 5.958, 16.166], [6.228, 2.772, 16.186], [2.94, 2.321, 19.843], [6.68, 9.267, 18.022], [2.246, 6.69, 15.111], [9.227, 0.567, 16.095], [4.931, 3.416, 13.79], [9.237, 5.007, 15.349], [7.289, 8.456, 16.063]]}, "notes_on_the_results": {"known_limit": "Where our DFT code holds a lanthanide's 4f shell in the core, it uses pslibrary's PAW files with an added f projector. That projector was set by agreement with VASP, so a repeat in VASP isn't wholly independent. "}, "run_times": ["melt and quench of 2 cells with the learned potential PET-MAD, 64 runs (166 atoms): 3,091 to 5,809 s each on 4 vCPUs (AMD EPYC, Intel Xeon).", "r²SCAN relaxation in our DFT code, 128 runs (166 atoms): 147 to 1,119 s each on 16 vCPUs (AMD EPYC, Intel Xeon).", "HSE06 single point in our DFT code, 4 runs (166 atoms): 480 to 665 s each on 16 vCPUs (AMD EPYC)."]}